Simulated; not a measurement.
{"formula": "V6FeSn", "space_group": "Pm-3", "property": "orbital make-up of the electronic states", "method": {"name": "r²SCAN, with Löwdin's projections of the states", "program": "our DFT code", "known_error": "In our tests on 61 crystals, our DFT code and VASP agreed within 0.05 eV on a centre and 1 point on a share nine times in ten, but another choice of orbitals often changes a share by 10 to 60% of itself, and typically moves a centre by 0.1 eV, or by 0.3 for an early metal's d and 0.7 for a metal's p."}, "notes": ["Our DFT code projects the states on free atoms' orbitals, made orthogonal by Löwdin's method, and our own script averages over energy, so counts and shares are approximate.", "A shell's centre is the mean energy of the middle 80% of its filled states, over all its element's atoms, and its marks are the means around their 10% and 90% points. Its count includes its share of the bonds, so a formally empty shell has one too.", "Energies are from the Fermi level, and states are counted down to −12 eV, or −17 for V 3d, Sn 5s and Sn 5p. A shell may have gaps between its marks, so its centre is a mean and needn't be a level. Weight in a distant band can pull a mark far out, and the centre too.", "Densities of states are of both spins, and are converged to about 5%, except beside narrow peaks and in dips. Those at the Fermi level are averaged over about 0.1 eV, so beside a steep edge they take in its tail.", "The rest of the states lies in shells that aren't named, such as most elements' outer s, or in no orbital, as between the atoms. Most metals' empty p shells aren't projected on, so their neighbours' counts and shares take in part of that weight.", "These states are calculated without spin–orbit coupling, which would split Sn 5p.", "The remaining notes are on the crystal's structure and ground state.", "r²SCAN puts the magnetic metals Cr, Fe and Co too low in energy beside many of their compounds, so one that has been made can seem unstable, most of all where that element is among its competing phases.", "r²SCAN can give a metal moments that are too large, or that the real one lacks, and can choose the wrong order."], "caution": "The crystal's structure or ground state is in some doubt; see the notes after the results.", "values": {"filled_shells": {"V 3d": {"electrons_per_atom": 4.0, "centre_eV": -1.58, "lower_mark_eV": -3.5, "upper_mark_eV": -0.4}, "Fe 3d": {"electrons_per_atom": 6.7, "centre_eV": -2.51, "lower_mark_eV": -3.6, "upper_mark_eV": -0.7}, "Sn 5s": {"electrons_per_atom": 1.3, "centre_eV": -8.85, "lower_mark_eV": -9.6, "upper_mark_eV": -5.2}, "Sn 5p": {"electrons_per_atom": 3.2, "centre_eV": -3.7, "lower_mark_eV": -5.4, "upper_mark_eV": -1.6}}, "states_at_the_fermi_level_per_eV_per_atom": 0.94, "mean_states_per_eV_per_atom_in_ranges_from_the_fermi_level": {"−1.5 to 0 eV": 1.31, "−0.3 to 0 eV": 1.02, "0 to 0.3 eV": 0.92, "0 to 1.5 eV": 0.92}, "shares_at_the_fermi_level_percent": {"V 3d": 81, "Fe 3d": 7, "Sn 5p": 2, "the rest": 10}, "states_at_the_fermi_level_per_eV_per_atom_of_its_element": {"V 3d": 1.02, "Fe 3d": 0.5, "Sn 5s": 0.026, "Sn 5p": 0.13}}, "structure": {"cell": {"a": 4.809}, "sites": [["V", "6f", 0.2344, 0, 0.5], ["Fe", "1a", 0, 0, 0], ["Sn", "1b", 0.5, 0.5, 0.5]], "relaxed_in": "r²SCAN", "starting_structure": "a guess, made by putting other elements into a structure that a learned potential had relaxed, and scaling its cell"}, "ground_state": {"method": "r²SCAN", "program": "our DFT code", "energy_above_hull_meV_per_atom": 86, "magnetic_order": "antiferromagnetic"}, "notes_on_the_results": {"notes": ["Within 1.5 eV of the Fermi level the density of states, per eV and atom and averaged over about 0.1 eV, is highest (1.62) at −1.25 eV. It stays above half of that from −2.38 to +0.62 eV, which reaches beyond those 1.5 eV. Within 1.5 eV of the Fermi level it is lowest (0.74) at +0.70 eV.", "The remaining notes are on the crystal's structure and ground state.", "In its magnetic order, a distortion strains the crystal by up to 0.7%, which is averaged out in the structure that is given."]}, "run_times": {"this_property": ["Our DFT code, r²SCAN single point with density of states (16 atoms, 256 k-points, 1,372-point k-mesh for the density of states, spin-polarised): 67 s on 16 vCPUs (AMD EPYC)."]}}